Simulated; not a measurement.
{"formula": "Sc2InAl", "space_group": "I4/mmm", "property": "optical response and colour of a metal", "method": {"name": "r²SCAN", "program": "dft", "known_error": "In our tests on 21 metals, its reflectance near 633 nm missed the measured one by 4 percentage points in the median, but by 19 to 28 in copper, TiN and AuAl₂, and in an earlier test by 38 in VN."}, "notes": ["The spectrum is that of independent particles, without local fields or spin–orbit coupling. The free electrons' damping isn't calculated, but taken as 0.1 eV. The transitions between bands are smeared by 0.1 eV, and their lifetimes, which would smooth peaks and dips, are left out.", "A reflectance is a flat surface's at normal incidence, and the colour is that of its mirror reflection in daylight. They and ε are means over polarisations. The film is free-standing and has that mean ε, and the sunlight is AM1.5G. The sphere is far smaller than the wavelength, and a value for a range is a mean over photon energy.", "These are the figures of the magnetic order that is given, and can change much with that order. The plasma energy and colour can be far off if the moments are false.", "The lowest plasmon is taken as the first energy at which ε₁ rises through zero with an ε₂ under 2, or under 5 if that zero is sharp. The strongest peak of energy loss can lie far higher. Over 8 eV ε₁ often grazes zero, so the plasmon can be many eV wide, and another zero could have counted. Its energy hasn't been tested against measurement.", "The remaining notes are on the crystal's structure and ground state.", "r²SCAN can give a metal moments that are too large, or that the real one lacks, and can choose the wrong order."], "caution": "The crystal's structure or ground state is in some doubt; see the notes after the results.", "structure": {"cell": {"a": 4.406, "c": 8.566}, "sites": [["Sc", "4d", 0, 0.5, 0.25], ["In", "2a", 0, 0, 0], ["Al", "2b", 0, 0, 0.5]], "relaxed_in": "r²SCAN", "starting_structure": "a calculated one from the Alexandria database"}, "values": {"unscreened_plasma_energy_of_free_electrons_eV": 3.79, "polarisation_of_plasmon_and_onset": "none, as they are those of the mean ε", "lowest_plasmon_eV": 13.46, "interband_onset_eV": null, "reflectance_percent": {"450 nm": 48, "550 nm": 47, "633 nm": 50, "650 nm": 50}, "permittivity_at_633_nm": {"ε1": 2.0, "ε2": 17}, "interband_ε2": {"0.5 eV": 41, "0.75 eV": 28, "1 eV": 25, "1.25 eV": 16, "1.5 eV": 16, "2 eV": 17, "3 eV": 15, "5 eV": 11}, "colour_CIELAB": {"L*": 75, "a*": 1, "b*": 0, "C*": 1}, "sunlight_absorbed_by_an_opaque_piece_percent": 47, "daylight_through_a_10_nm_film_percent": 27, "width_of_hyperbolic_range_eV": 0.0, "absorption_of_a_small_sphere_in_water_um2_per_um3": {"400 to 700 nm": 15, "700 to 1350 nm": 7.1}, "mean_interband_ε2_from_800_to_2500_nm": 24}, "ground_state": {"method": "r²SCAN", "program": "dft", "energy_above_hull_meV_per_atom": 17, "magnetic_order": "antiferromagnetic"}, "notes_on_the_results": {"notes": ["The mean ε₁ first rises through zero at 1.28 eV, but with an ε₂ of 17 that is too damped to count as a plasmon. The lowest zero that is sharp, or has little loss, is the plasmon at 13.46 eV.", "Up to 8 eV, the mean ε₂ of the transitions between bands has a local peak of 11 at 5.0 eV. It is already over 1 at 0.3 eV, the lowest energy that is looked at, so no onset is given. A clear window, in which it stays under 1 just above the plasmon, is looked for only where the plasmon lies under 5 eV.", "At 633 nm, by axis, ε is 3.3 + 17i across c and −0.57 + 18i along c. Depending on the polarisation, it reflects 48% across c and 52% along c, a contrast of 4 points.", "Between 0.5 and 5 eV, a small sphere of it in water absorbs with its most prominent peak at 3.87 eV, where its cross-section for each volume is 43 μm² per μm³ and ε is −0.20 + 6.6i. The sphere's plasmon needs ε₁ near −3.5 and a small ε₂.", "From 4.44 eV to 5.72 eV, ε₁ is negative for one polarisation and positive for another, and that is the widest of several such stretches. But to count as hyperbolic it has to be larger in size than ε₂ in both, and no such range is 0.05 eV wide. Within that stretch it comes nearest at 5.06 eV, where ε is −3.7 + 13i across c and 2.5 + 8.7i along c.", "The remaining notes are on the crystal's structure and ground state.", "Another structure of this formula, one from Alexandria in space group P4/mmm, lies 8 meV per atom below the crystal."]}, "run_times": {"this_property": ["r²SCAN single point with independent-particle optics (8 atoms, 1,600 k-points, 108 bands, k·p interpolation between the k-points, spin-polarised): 77 s on 16 vCPUs (Intel Xeon)."]}}